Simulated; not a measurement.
{"formula": "LaMg3Sn2", "space_group": "C2/m", "property": "relaxed structure and formation energy", "method": {"name": "r²SCAN", "program": "dft", "known_error": "On alloys and other crystals with few anions or none in our tests, it missed measured formation enthalpies by 0.05 eV per atom and volumes by 1.5% on average. Its competing phases and elements may have used any of our builds. Put on one zero, their energies agreed within 0.13 meV per atom in nine of ten, but about one magnetic run in fifty ended in another state."}, "notes": ["A learned potential took the relaxation's first steps, and DFT finished it. No distortion of lower symmetry was looked for, except any that an order of spins or orbitals brings, so the crystal may be unstable against one.", "The values with spin–orbit coupling rest on a further run, with no atom moved. All the others leave it out.", "The hull is built from a list of measured and predicted phases of these elements, in the same method. Most of those were relaxed by a learned potential and then loosely by DFT, which in a few left the potential's cell as it was.", "The states at the Fermi level are averaged over about 0.1 eV.", "A label such as Mg1 counts that element's sites, in the structure's order.", "The formation energy is relative to double hcp La, hcp Mg and grey Sn.", "Our list of phases has no other structure of this formula, so none was compared.", "r²SCAN puts grey tin, the reference for Sn, about 0.1 eV per atom too far below white tin, the metal (against the real difference in Mehl et al., arXiv:2010.07168). So a metal's formation energy can be about 0.1 eV too high for each Sn atom, as our fit to measured intermetallics also finds, with a wide scatter. That changes its energy above the hull only where elemental Sn is a competing phase."], "values": {"formation_energy_eV_per_atom": -0.423, "energy_above_hull_meV_per_atom": 83, "cohesive_energy_eV_per_atom": 3.02, "band_gap_eV": 0.0, "states_at_fermi_level_per_eV_per_atom": 0.46, "unenhanced_sommerfeld_coefficient_mJ_per_K2_per_mol_of_atoms": 1.08, "density_g_per_cm3": 4.77, "volume_Å3_per_atom": 26.08, "magnetic_order": "none", "formation_energy_with_spin_orbit_eV_per_atom": -0.424, "band_gap_with_spin_orbit_eV": 0.0, "states_at_fermi_level_with_spin_orbit_per_eV_per_atom": 0.46, "dimensions_of_bonding": 3, "is_polar": false, "nearest_neighbours_Å": {"Mg–Sn": 2.82, "La–Sn": 3.33}, "neighbours": {"La": "7 Sn at 3.33 to 3.61 Å and 7 Mg at 3.78 to 3.97 Å", "Mg1": "3 Sn (2 at 2.85 and 1 at 2.98 Å), 7 Mg at 3.15 to 3.31 Å and 2 La at 3.81 and 3.90 Å", "Mg2": "4 Sn (1 at 2.89, 1 at 2.95 and 2 at 3.19 Å), 5 Mg (2 at 2.97, 1 at 3.04 and 2 at 3.21 Å) and 1 La at 3.83 Å", "Mg3": "3 Sn (1 at 2.82 and 2 at 2.95 Å), 6 Mg at 3.04 to 3.40 Å and 2 La at 3.78 Å", "Sn1": "6 Mg (3 at 2.95, 1 at 2.98 and 2 at 3.19 Å) and 3 La (2 at 3.33 and 1 at 3.55 Å)", "Sn2": "4 Mg (1 at 2.82, 2 at 2.85 and 1 at 2.89 Å), 1 Sn at 2.86 Å and 4 La (2 at 3.48 and 2 at 3.61 Å)"}, "lowest_mixture_of_other_formulas": [{"formula": "La4Mg7Sn6", "space_group": "C2/m", "share_of_atoms": 0.708, "formation_energy_eV_per_atom": -0.622, "structure_is_by_analogy": true}, {"formula": "Mg2Sn", "space_group": "Fm-3m", "share_of_atoms": 0.25, "formation_energy_eV_per_atom": -0.26, "structure_is_from": "the Materials Project"}, {"formula": "Mg", "share_of_atoms": 0.042}], "energy_above_that_mixture_meV_per_atom": 83}, "structure": {"cell": {"a": 17.602, "b": 4.615, "c": 8.693, "beta": 117.59}, "sites": [["La", "4i", 0.1406, 0, 0.0572], ["Mg", "4i", 0.0519, 0, 0.3934], ["Mg", "4i", 0.3087, 0, 0.5353], ["Mg", "4i", 0.4036, 0, 0.3189], ["Sn", "4i", 0.2102, 0, 0.7334], ["Sn", "4i", 0.4804, 0, 0.8212]], "relaxed_in": "r²SCAN", "before_relaxation": {"source": "a calculated one from the Alexandria database", "space_group": "C2/m", "cell": {"a": 17.652, "b": 4.662, "c": 8.679, "beta": 118.19}, "sites": [["La", "4i", 0.1387, 0, 0.0586], ["Mg", "4i", 0.0526, 0, 0.3959], ["Mg", "4i", 0.3065, 0, 0.5306], ["Mg", "4i", 0.4002, 0, 0.3105], ["Sn", "4i", 0.2126, 0, 0.742], ["Sn", "4i", 0.4796, 0, 0.8193]]}}, "notes_on_the_results": {"notes": ["No lower state came from starting with parallel or opposed spins."]}, "run_times": {"relaxation_and_ground_state": ["The learned potential PET-MAD, first guess at the structure, which DFT may not use (12 atoms): 12 s on 4 vCPUs (Intel Xeon).", "r²SCAN single point, 4 runs (12 atoms): from 14 s (120 k-points, light settings) to 26 s (36 k-points, spin-polarised) on 4 vCPUs (AMD EPYC), summing to 71 s.", "r²SCAN single point, 8 runs: from 11 s (12 atoms, 108 k-points, spin-polarised, light settings) to 28 s (24 atoms, 64 k-points, spin-polarised, light settings) on 16 vCPUs (AMD EPYC), summing to 2.6 min.", "r²SCAN relaxation (12 atoms, 135 k-points, 6 steps): 15 s on 16 vCPUs (AMD EPYC).", "r²SCAN single point with band energies (12 atoms, 144 k-points, bands at 214 k-points): 23 s on 16 vCPUs (AMD EPYC).", "r²SCAN single point with density of states (12 atoms, 80 k-points, 640-point k-mesh for the density of states): 14 s on 16 vCPUs (AMD EPYC).", "r²SCAN+SOC single point with density of states (12 atoms, 80 k-points, 640-point k-mesh for the density of states): 62 s on 16 vCPUs (AMD EPYC).", "Together these used 77 vCPU-minutes."]}}